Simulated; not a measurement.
{"formula": "K2PbZrTe4", "space_group": "P2/m", "property": "orbital make-up of the electronic states", "method": {"name": "r²SCAN+rVV10, with Löwdin's projections of the states", "program": "our DFT code", "known_error": "In our tests on 61 crystals, our DFT code and VASP agreed within 0.05 eV on a centre and 1 point on a share nine times in ten, but another choice of orbitals often changes a share by 10 to 60% of itself, and typically moves a centre by 0.1 eV, or by 0.3 for an early metal's d and 0.7 for a metal's p."}, "notes": ["Our DFT code projects the states on free atoms' orbitals, made orthogonal by Löwdin's method, and our own script averages over energy, so counts and shares are approximate.", "A shell's centre is the mean energy of the middle 80% of its filled states, over all its element's atoms, and its marks are the means around their 10% and 90% points. Its count includes its share of the bonds, so a formally empty shell has one too.", "Energies are from the valence-band top, and states are counted down to −17 eV. A shell may have gaps between its marks, so its centre is a mean and needn't be a level. Weight in a distant band can pull a mark far out, and the centre too.", "The shares of the highest filled and the lowest empty state are means over any states that are degenerate with them. Those within 0.3 eV can differ, since a flatter band nearby can outweigh that state.", "The rest of the states lies in shells that aren't named, such as most elements' outer s, or in no orbital, as between the atoms. Most metals' empty p shells aren't projected on, so their neighbours' counts and shares take in part of that weight.", "These states are calculated without spin–orbit coupling, which would split Pb 6p and Te 5p.", "The remaining notes are on the crystal's structure and ground state.", "Without spin–orbit coupling, the gap in r²SCAN+rVV10 of a compound of Pb, Bi or Po can be far wider than the real one, as it is in PbTe and Bi₂Te₃.", "With spin–orbit coupling a gap in r²SCAN+rVV10 is usually too narrow, so it needn't be nearer the real one than the gap without."], "values": {"filled_shells": {"K 3p": {"electrons_per_atom": 6.0, "centre_eV": -14.35, "lower_mark_eV": -14.7, "upper_mark_eV": -14.0}, "Pb 6s": {"electrons_per_atom": 1.9, "centre_eV": -7.44, "lower_mark_eV": -10.5, "upper_mark_eV": -1.4}, "Pb 6p": {"electrons_per_atom": 1.8, "centre_eV": null, "lower_mark_eV": null, "upper_mark_eV": -1.5}, "Zr 4d": {"electrons_per_atom": 2.7, "centre_eV": null, "lower_mark_eV": null, "upper_mark_eV": -1.2}, "Te 5s": {"electrons_per_atom": 1.8, "centre_eV": -10.74, "lower_mark_eV": -11.4, "upper_mark_eV": -9.1}, "Te 5p": {"electrons_per_atom": 4.7, "centre_eV": -2.19, "lower_mark_eV": -3.7, "upper_mark_eV": -0.8}}, "shares_within_0.3_eV_of_the_valence_band_top_percent": {"Te 5p": 74, "Pb 6s": 14, "Zr 4d": 6, "Pb 6p": 1, "the rest": 3}, "shares_within_0.3_eV_of_the_conduction_band_bottom_percent": {"Zr 4d": 81, "Te 5p": 10, "Te 5s": 1, "the rest": 9}, "shares_of_the_highest_filled_state_percent": {"Te 5p": 78, "Pb 6s": 18, "the rest": 4}, "shares_of_the_lowest_empty_state_percent": {"Zr 4d": 84, "Te 5p": 4, "Te 5s": 1, "the rest": 12}}, "structure": {"cell": {"a": 7.883, "b": 4.39, "c": 8.37, "beta": 106.66}, "sites": [["K", "1a", 0, 0, 0], ["K", "1e", 0.5, 0.5, 0], ["Pb", "1f", 0, 0.5, 0.5], ["Zr", "1g", 0.5, 0, 0.5], ["Te", "2m", 0.264, 0, 0.711], ["Te", "2n", 0.2858, 0.5, 0.2976]], "relaxed_in": "r²SCAN+rVV10", "starting_structure": "a calculated one from the Alexandria database"}, "ground_state": {"method": "r²SCAN+rVV10", "program": "our DFT code", "energy_above_hull_meV_per_atom": 0, "magnetic_order": "none"}, "notes_on_the_results": {"notes": ["Part of Pb 6p lies far down, among the s bands, which pull its lower mark down to −10.7 eV, and can pull its centre too, which comes out at −3.69 eV, so neither is given as a value.", "Part of Zr 4d lies far down, among the s bands, which pull its lower mark down to −6.9 eV, and can pull its centre too, which comes out at −2.63 eV, so neither is given as a value.", "The highest energy at which K 3p holds most of the states is −13.98 eV, and the next band begins 2.05 eV above that."]}, "run_times": {"this_property": ["Our DFT code, r²SCAN+rVV10 single point with density of states (8 atoms, 112 k-points, 728-point k-mesh for the density of states): 37 s on 16 vCPUs (Intel Xeon)."]}}